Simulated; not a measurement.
{"formula": "Bi3Al5O12", "space_group": "Ia-3d", "property": "spin–orbit splittings at the band edges", "method": {"name": "r²SCAN with spin–orbit coupling", "program": "dft", "known_error": "In our tests on 11 semiconductors with no atom heavier than tellurium, r²SCAN's split-off energies were typically 5% under the measured ones (in Carrier and Wei, arXiv:cond-mat/0403409), while its gaps are usually too narrow, and its spin splittings have had only one test against measurement (Sakano et al., arXiv:1205.3005)."}, "notes": ["The bands, and so the gap, were made self-consistent with spin–orbit coupling, with no atom moved.", "The crystal has an inversion, which with time reversal keeps every level twofold, so no band's spins are split.", "Coordinates of k are in the reciprocal axes of the conventional cell.", "The remaining notes are on the crystal's structure and ground state.", "With spin–orbit coupling a gap in r²SCAN is usually too narrow, so it needn't be nearer the real one than the gap without."], "caution": "The crystal's structure or ground state is in some doubt; see the notes after the results.", "structure": {"cell": {"a": 12.269}, "sites": [["Bi", "24c", 0.125, 0, 0.25], ["Al", "16a", 0, 0, 0], ["Al", "24d", 0.375, 0, 0.25], ["O", "96h", 0.0343, 0.0464, 0.6468]], "relaxed_in": "r²SCAN", "starting_structure": "a calculated one from the Alexandria database"}, "values": {"r²SCAN_gap_without_the_coupling_eV": 3.65, "r²SCAN_gap_with_the_coupling_eV": 3.12, "valence_top_at": "Γ", "conduction_bottom_at": "near k = (0.92, 0.08, 0)", "valence_spin_splitting_meV": 0, "valence_spin_splitting_coefficient_α_eV_Å": 0, "conduction_spin_splitting_meV": 0, "conduction_spin_splitting_coefficient_α_eV_Å": 0}, "ground_state": {"method": "r²SCAN", "program": "dft", "energy_above_hull_meV_per_atom": 59, "magnetic_order": "none"}, "notes_on_the_results": {"notes": ["Without the coupling, neither edge is a threefold level that lies clear of the other bands, so no split-off energy is given.", "The remaining notes are on the crystal's structure and ground state.", "The ground state's band edges weren't searched for again with spin–orbit coupling, so its gap with that may be too wide.", "Without spin–orbit coupling, a wide gap in r²SCAN of an oxide of Bi is typically within about 10% of the measured edge of absorption."]}, "run_times": {"this_property": ["r²SCAN+SOC single point with band energies (80 atoms, 3×3×3 k-mesh, with a search for the band edges over many further k-points): 63 s on 16 vCPUs (AMD EPYC)."]}}